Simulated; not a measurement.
{"formula": "Rb2PuBr6", "space_group": "P4/mnc", "property": "refractive index and optical absorption", "method": {"name": "r²SCAN+rVV10 by independent particles, moved to HSE06's gap, without excitons, local fields, phonons or spin–orbit coupling", "program": "dft", "known_error": "We have no test on magnets, and in our tests on 54 other crystals with direct gaps over 1.2 eV, it missed the refractive index measured below the gap by 3% on average."}, "notes": ["Spin–orbit coupling, which is left out, splits a partly filled f shell, and may change the gap and this spectrum markedly.", "The onsets share the error of HSE06's gap. We have no test on such magnets, and in our tests on four magnetic dioxides of actinides HSE06 missed the measured gap by 0.3 eV on average.", "The remaining notes are on the crystal's structure and ground state.", "A partly filled 5f shell has several states in r²SCAN, and a calculation can end in one that is up to 0.1 eV per atom above the lowest, with another gap and another ranking of the magnetic orders.", "r²SCAN puts the filled 5f levels of plutonium too high and the empty ones too low, so the real gap may be much wider than r²SCAN's, as it was by 1.5 to 2 eV in our tests of three dioxides.", "r²SCAN+rVV10 can choose the wrong magnetic order, or give one to a crystal that really has none."], "caution": "Some of these results are doubtful; see the notes after them.", "values": {"refractive_index_at_long_wavelengths": 1.87, "electronic_permittivity": 3.49, "refractive_index_at_589_nm": 1.97, "refractive_index_at_589_nm_by_polarisation": {"across c": 1.96, "along c": 1.98}, "birefringence_at_long_wavelengths": 0.033, "birefringence_at_589_nm": 0.063, "abbe_number": null, "onset_of_direct_absorption_at_1_per_μm_eV": 2.41, "onset_above_band_gap_eV": 0.21, "onset_of_direct_absorption_at_10_per_μm_eV": 3.28, "direct_absorption_at_589_nm_per_μm": 0, "efficiency_of_an_ideal_solar_cell_0.5_μm_thick_by_direct_absorption_percent": 13.6}, "structure": {"cell": {"a": 7.517, "c": 11.151}, "sites": [["Rb", "4d", 0, 0.5, 0.25], ["Pu", "2a", 0, 0, 0], ["Br", "4e", 0, 0, 0.2479], ["Br", "8h", 0.2096, 0.2984, 0]], "relaxed_in": "r²SCAN+rVV10", "starting_structure": "a guess, made by putting other elements into another crystal's structure, and relaxing or resizing it with learned potentials"}, "ground_state": {"method": "r²SCAN+rVV10", "program": "dft", "energy_above_hull_meV_per_atom": 0, "magnetic_order": "ferromagnetic", "kind_of_order_is_decided_in_this_method": false}, "notes_on_the_results": {"notes": ["Every transition is moved up by 1.27 eV, which makes the least direct gap 2.20 eV, as in HSE06. That is also its band gap, to within 0.02 eV.", "The transition across r²SCAN+rVV10's least direct gap, at Γ, is forbidden or nearly so: its Kane energy 2|p|²/m is under 0.01 eV. No transition at that point up to 3.0 eV higher has a mean Kane energy of 1 eV.", "The polarisations' onsets lie close together: their spread, from where one reaches 1 per μm to where all do, is 0.04 eV.", "Up to 9 eV, the mean ε₂, smoothed by 0.1 eV, has 5 peaks, of which the lowest in energy and the most prominent are 1.1 at 3.3 eV, 1.6 at 5.2 eV, 2.1 at 6.4 eV and 3.1 at 7.5 eV.", "The mean index rises by 0.1170 from 656 to 486 nm, for an Abbe number of 8.3, which doesn't count, since the crystal absorbs at or near those wavelengths.", "Sunlight (AM1.5G) offers 10.7 mA/cm² above the band gap of 2.19 eV, of which a film 500 nm thick on a mirror, with no reflection at its front, absorbs 7.8. With only the radiative loss of a perfect absorber with that gap, a film's efficiency would be 13.6%. That is as uncertain as the absorption near the edge.", "The shift exceeds the gap that it corrects, so the strength of the absorption near the edge is uncertain. Where that absorption is strong, the index is uncertain too, even at long wavelengths. In a magnet one shift for all transitions is crude, and those within an ion's own shell, which colour many such crystals, are missing. Its magnetic order, with its orbitals, has less symmetry than the given structure, and so adds to any difference between polarisations. Domains, or warmth, would average that part out. With Pu, spin–orbit coupling could lower the edge by anything from almost nothing to about 1.2 eV, and no value from this spectrum is corrected for that. If p, d or f levels of Pu form a band edge, spin–orbit coupling mixes them, which can brighten a weak or forbidden transition, though not one that parity forbids. r²SCAN+rVV10 misplaces the f levels of Pu, so the transitions from or to them are unreliable.", "The order of its spins splits polarisations that the given structure makes alike, so the spread of the onsets is unsure, and the birefringence may owe something to that order.", "The remaining notes are on the crystal's structure and ground state.", "The ground state's moments on plutonium are the spins alone, without the orbital moments that spin–orbit coupling brings. The real moments on plutonium, and their order, may be quite different, or they may vanish.", "The magnetic order is undecided, since the lowest states are too close to rank with confidence.", "A distortion to a lower symmetry strains the crystal by up to 0.8% and shifts atoms by up to 0.02 Å, which is averaged out in the structure that is given."]}, "run_times": {"this_property": ["HSE06 single point with band energies, 2 runs (18 atoms, 18 k-points, bands at 6 k-points, spin-polarised): 12 to 14 min each on 32 vCPUs (AMD EPYC).", "PBEsol+U single point, 2 runs (18 atoms, 4 k-points, spin-polarised): 13 to 95 s each on 4 vCPUs (AMD EPYC).", "PBEsol+U search for the lowest filling of the orbitals (18 atoms, 4 k-points, spin-polarised, light settings): 2.4 min on 4 vCPUs (AMD EPYC).", "r²SCAN+rVV10 single point with independent-particle optics, 2 runs (18 atoms, 72 k-points, spin-polarised): 2.5 min (1 k-point for the optics, 55 empty bands) and 8.0 min (131 empty bands, k·p interpolation between the k-points) on 16 vCPUs (AMD EPYC).", "Together these used 17 vCPU-hours."]}}